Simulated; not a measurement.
{"formula": "CuBr", "space_group": "F-43m", "property": "relaxed structure and formation energy", "method": {"name": "r²SCAN", "program": "dft", "known_error": "On oxides and halides in our tests, it missed measured formation enthalpies by 0.07 eV per atom and volumes by 1% on average. Its competing phases and elements may have used one too. Put on one zero, their energies agreed within 0.13 meV per atom in nine of ten, but about one magnetic run in fifty ended in another state."}, "notes": ["A learned potential took the relaxation's first steps, and DFT finished it. No distortion of lower symmetry was looked for, except any that an order of spins or orbitals brings, so the crystal may be unstable against one.", "The hull is built from a list of measured and predicted phases of these elements, in the same method. Most of those were relaxed by a learned potential and then loosely by DFT, which in a few left the potential's cell as it was.", "In our tests the cohesive energies of 22 transition metals missed by 0.4 eV per atom on average, and a compound carries its elements' errors in proportion.", "The formation energy is relative to fcc Cu and solid Br₂.", "A real form can lie above another if it is made at high pressure or temperature. DFT can also misrank two forms, as r²SCAN puts rutile above anatase, and hcp Co above bcc.", "r²SCAN binds monovalent Cu in halides too weakly against divalent Cu and the metal, by 0.3 to 0.5 eV for each Cu atom in our tests against measurement. So it makes the real CuCl, CuBr and CuI unstable, and halides with less Cu too stable.", "r²SCAN puts Cu's and Ag's filled d levels too high, so such a compound's gap is typically 1 to 2 eV too narrow, and can close."], "structure": {"cell": {"a": 5.655}, "sites": [["Cu", "4a", 0, 0, 0], ["Br", "4c", 0.25, 0.25, 0.25]], "relaxed_in": "r²SCAN", "before_relaxation": {"source": "a measured one from the Crystallography Open Database", "space_group": "F-43m", "cell": {"a": 5.695}, "sites": [["Cu", "4a", 0, 0, 0], ["Br", "4c", 0.25, 0.25, 0.25]]}}, "values": {"formation_energy_eV_per_atom": -0.33, "energy_above_hull_meV_per_atom": 48, "cohesive_energy_eV_per_atom": 2.94, "band_gap_eV": 0.9, "gap_is_direct": true, "least_direct_gap_eV": 0.9, "density_g_per_cm3": 5.27, "volume_Å3_per_atom": 22.61, "magnetic_order": "none", "dimensions_of_bonding": 3, "is_polar": false, "nearest_neighbours_Å": {"Cu–Br": 2.45}, "neighbours": {"Cu": "4 Br at 2.45 Å [CuBr₄ tetrahedron]", "Br": "4 Cu at 2.45 Å"}, "shortest_distances_of_other_pairs_Å": {"Cu–Cu": 4.0}, "lowest_mixture_of_other_formulas": [{"formula": "Cu3Br4", "space_group": "P-43m", "share_of_atoms": 0.875, "formation_energy_eV_per_atom": -0.432, "structure_is_from": "OQMD"}, {"formula": "Cu", "share_of_atoms": 0.125}], "energy_above_that_mixture_meV_per_atom": 48}, "measured": ["Measured at an unlisted temperature: a = 5.695 Å (Hull and Keen, Physical Review B, 1994; COD 9013929). The relaxed volume is 2.1% smaller.", "The measured enthalpy of formation is −0.547 eV per atom, at 298 K, by solution calorimetry, taken here to be of the form with space group F-43m (Ko and Richardson, Bureau of Mines Report of Investigations 8078, 1975). Measured enthalpies take bromine as liquid, and the calculation as solid.", "The measured band gap is 3.07 eV, at 1.6 K, taken here to be of the form with space group F-43m (quoted by Camargo-Martínez and Baquero, arXiv:1206.3780, 2012).", "The measured optical gap is 2.97 eV, the lowest exciton, extrapolated to 0 K, taken here to be of the form with space group F-43m (quoted by Serrano et al., arXiv:cond-mat/0109453, 2001).", "The measured binding energy of the exciton is 0.108 eV (quoted by Ahn and Park, Scientific Reports, 2016).", "The measured bulk modulus is 36.6 GPa (quoted by Gopakumar et al., arXiv:1612.07068, 2016).", "The measured Debye temperature is 161 K, by adiabatic calorimetry, on a single crystal (Vardeny et al., Physical Review B, 1978).", "The measured heat capacity is 27.4 J/(K·mol of atoms), at 300 K (quoted by Nath et al., arXiv:1603.06924, 2016).", "The measured standard entropy is 48.05 J/(K·mol of atoms), at 298 K (quoted by the CRC Handbook of Chemistry and Physics, 2000).", "The measured linear thermal expansion is 15.4 × 10⁻⁶/K, at 300 K (quoted by Nath et al., arXiv:1603.06924, 2016).", "The measured thermal conductivity of the lattice is 1.25 W/(m K), at room temperature (quoted by Knoop, thesis, 2022).", "The measured highest Raman-active phonon that isn't an LO mode is 138 cm⁻¹, at 80 K, by Raman scattering, on a single crystal (Vardeny and Brafman, Physical Review B, 1980).", "The measured static permittivity is 6.2, at 80 K, from the polariton dispersion, on a single crystal (Vardeny and Brafman, Physical Review B, 1980).", "The measured electronic permittivity is 4.06 (quoted by Vardeny and Brafman, Physical Review B, 1980).", "The measured refractive index is 2.116, for light of 589 nm, at room temperature (quoted by Wikipedia).", "The measured isotropic chemical shift of its Br atoms is −134.1 ppm, relative to solid KBr (quoted by Yates and Bartók, Faraday Discussions, 2025).", "A measured enthalpy of formation is usually for about 298 K, and from the elements in their standard states. It includes zero-point motion and the heat that the compound and its elements take up from 0 K, which a calculated formation energy leaves out.", "A measured gap includes the effects of vibrations and of spin–orbit coupling, which usually narrow it, and an optical one is lower again by the exciton's binding. Where the gap is indirect, a value that isn't said to be direct or indirect may be the lowest direct gap.", "Measured: band gap 2.94 eV (cubic, 300 K, direct).", "Measured: band gap 3.07 eV.", "Measured: band gap 3.08 eV.", "Measured: band gap 3.08 eV (cubic (Td), single crystal, direct).", "Measured: cohesive energy 134.8 kcal/mol (298 K).", "Measured: cohesive energy 557 kJ/mol (heats of formation).", "Measured: density 5 g/cm³.", "Measured: density 5.05 g/cm³.", "Measured: formation enthalpy -104.6 kJ/mol (sphalerite).", "Measured: formation enthalpy -105 kJ/mol, or -0.544 eV/atom (cubic).", "Measured: formation enthalpy -104.6 kJ/mol, or -0.5421 eV/atom (sphalerite).", "Measured: optical gap 2.96 eV (Z1).", "Measured: volume 23.09 Å³/atom (diffraction).", "Measured: volume 23.03 Å³/atom (diffraction)."], "notes_on_the_results": {"notes": ["Through its 4 Br, Cu shares corners with 12 Cu (Cu–Br–Cu 109°).", "Another structure of this formula, one from Alexandria in space group I4/m, lies 42 meV per atom below the crystal. That structure has a formation energy of −0.372 eV per atom and 26.3 Å³ per atom, and is listed with 8 atoms in its primitive cell. On its own mesh of k-points, that structure's gap is 1.0 eV in r²SCAN.", "The relaxed crystal is itself among the listed phases, and the Materials Project or the COD lists a sample in its space group.", "No lower state came from starting with parallel or opposed spins.", "The band gap is direct, at Γ."]}, "run_times": {"relaxation_and_ground_state": ["r²SCAN single point, 6 runs: from 2 s (2 atoms, 7×7×7 k-mesh, light settings) to 11 s (4 atoms, 256 k-points, spin-polarised, light settings) on 4 vCPUs, summing to 36 s.", "r²SCAN relaxation (2 atoms, 432 k-points, 4 steps): 3 s on 4 vCPUs (AMD EPYC 9R45).", "r²SCAN single point with band energies, 2 runs (2 atoms, 8×8×8 k-mesh): 5 s (bands at 2 k-points) and 7 s (bands at 108 k-points) on 4 vCPUs (AMD EPYC).", "Together these used 3.4 vCPU-minutes."]}}